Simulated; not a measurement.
{"formula": "Sc4HfNi5", "space_group": "P4/mmm", "property": "orbital make-up of the electronic states", "method": {"name": "r²SCAN, with Löwdin's projections of the states", "program": "our DFT code", "known_error": "In our tests on 61 crystals, our DFT code and VASP agreed within 0.05 eV on a centre and 1 point on a share nine times in ten, but another choice of orbitals often changes a share by 10 to 60% of itself, and typically moves a centre by 0.1 eV, or by 0.3 for an early metal's d and 0.7 for a metal's p."}, "notes": ["Our DFT code projects the states on free atoms' orbitals, made orthogonal by Löwdin's method, and our own script averages over energy, so counts and shares are approximate.", "A shell's centre is the mean energy of the middle 80% of its filled states, over all its element's atoms, and its marks are the means around their 10% and 90% points. Its count includes its share of the bonds, so a formally empty shell has one too.", "Energies are from the Fermi level, and states are counted down to −12 eV, or −17 for Sc 3d and Hf 5d. A shell may have gaps between its marks, so its centre is a mean and needn't be a level. Weight in a distant band can pull a mark far out, and the centre too.", "Densities of states are of both spins, and are converged to about 5%, except beside narrow peaks and in dips. Those at the Fermi level are averaged over about 0.1 eV, so beside a steep edge they take in its tail.", "The rest of the states lies in shells that aren't named, such as most elements' outer s, or in no orbital, as between the atoms. Most metals' empty p shells aren't projected on, so their neighbours' counts and shares take in part of that weight.", "The d shell of Sc is wide enough to take in part of the neighbours' states, so its weight in the filled states and at the Fermi level can be too high.", "These states are calculated without spin–orbit coupling, which would split Hf 5d."], "structure": {"cell": {"a": 3.153, "c": 15.787}, "sites": [["Sc", "2g", 0, 0, 0.2026], ["Sc", "2g", 0, 0, 0.4006], ["Hf", "1a", 0, 0, 0], ["Ni", "1d", 0.5, 0.5, 0.5], ["Ni", "2h", 0.5, 0.5, 0.0936], ["Ni", "2h", 0.5, 0.5, 0.3007]], "relaxed_in": "r²SCAN", "starting_structure": "a calculated one from the Alexandria database"}, "values": {"filled_shells": {"Sc 3d": {"electrons_per_atom": 1.9, "centre_eV": -2.22, "lower_mark_eV": -3.8, "upper_mark_eV": -0.4}, "Hf 5d": {"electrons_per_atom": 3.2, "centre_eV": -2.89, "lower_mark_eV": -4.5, "upper_mark_eV": -0.7}, "Ni 3d": {"electrons_per_atom": 8.9, "centre_eV": -2.19, "lower_mark_eV": -3.1, "upper_mark_eV": -1.2}}, "states_at_the_fermi_level_per_eV_per_atom": 0.69, "mean_states_per_eV_per_atom_in_ranges_from_the_fermi_level": {"−1.5 to 0 eV": 0.63, "−0.3 to 0 eV": 0.64, "0 to 0.3 eV": 0.74, "0 to 1.5 eV": 0.95}, "shares_at_the_fermi_level_percent": {"Ni 3d": 34, "Sc 3d": 34, "Hf 5d": 9, "the rest": 23}, "states_at_the_fermi_level_per_eV_per_atom_of_its_element": {"Sc 3d": 0.58, "Hf 5d": 0.62, "Ni 3d": 0.47}}, "ground_state": {"method": "r²SCAN", "program": "our DFT code", "energy_above_hull_meV_per_atom": 16, "magnetic_order": "none"}, "notes_on_the_results": {"notes": ["Within 1.5 eV of the Fermi level the density of states, per eV and atom and averaged over about 0.1 eV, is highest (1.74) at +1.15 eV. It stays above half of that from +0.68 to +1.33 eV. Within 1.5 eV of the Fermi level it is lowest (0.27) at +1.45 eV."]}, "run_times": {"this_property": ["Our DFT code, r²SCAN single point with density of states (10 atoms, 363 k-points, 2,205-point k-mesh for the density of states): 23 s on 16 vCPUs (Intel Xeon)."]}}